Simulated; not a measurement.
{"formula": "CsLuUS5", "space_group": "Cmcm", "property": "a calculation that gave no result", "of": {"calculation": "an absorption spectrum", "settings": {"gap": "HSE06", "wavelength": 589, "thickness": 500}}, "method": {"name": "an absorption spectrum, for the crystal as relaxed in r²SCAN+rVV10", "program": "dft"}, "notes": ["The remaining notes are on the crystal's structure and ground state.", "A partly filled 5f shell has several states in r²SCAN, and a calculation can end in one that is up to 0.1 eV per atom above the lowest, with another gap and another ranking of the magnetic orders.", "The ground state's moments on uranium are the spins alone, without the orbital moments that spin–orbit coupling brings. The real moments on uranium, and their order, may be quite different, or they may vanish.", "With moments on an open 5f shell, the gap in r²SCAN+rVV10 was typically one to two thirds of HSE06's in our tests, both without spin–orbit coupling, which may narrow them.", "r²SCAN+rVV10 can choose the wrong magnetic order, or give one to a crystal that really has none."], "caution": "The crystal's structure or ground state is in some doubt; see the notes after the results.", "structure": {"cell": {"a": 3.942, "b": 20.894, "c": 10.369}, "sites": [["Cs", "4c", 0, 0.1615, 0.25], ["Lu", "4a", 0, 0, 0], ["U", "4c", 0, 0.3816, 0.25], ["S", "4c", 0, 0.9755, 0.25], ["S", "8f", 0, 0.2003, 0.6494], ["S", "8f", 0, 0.4137, 0.5118]], "relaxed_in": "r²SCAN+rVV10", "starting_structure": "a calculated one, made by putting other elements into a structure from the Materials Project or the Crystallography Open Database and relaxing it with the learned potential PET-OMat"}, "ground_state": {"method": "r²SCAN+rVV10", "program": "dft", "energy_above_hull_meV_per_atom": 0, "magnetic_order": "antiferromagnetic"}, "notes_on_the_results": {"notes": ["It was stopped before it finished.", "The remaining notes are on the crystal's structure and ground state.", "The ground state's band edges weren't searched for again with spin–orbit coupling, so its gap with that may be too wide."]}, "run_times": {"this_calculation": ["r²SCAN+rVV10 single point with independent-particle optics, with its SCF unconverged (32 atoms, 80 k-points, 221 empty bands, spin-polarised): 9.8 min on 16 vCPUs (AMD EPYC).", "r²SCAN+rVV10 single point with independent-particle optics, unfinished (32 atoms, 80 k-points, 221 empty bands, spin-polarised): 5.0 h on 16 vCPUs (Intel Xeon).", "Together these used 83 vCPU-hours."]}}